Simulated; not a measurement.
{"formula": "Ca3SnO", "space_group": "Pm-3m", "property": "core-level shift in X-ray photoemission", "of": {"line": "O 1s", "reference": "IrO₂, in space group 136"}, "method": {"name": "r²SCAN without spin–orbit coupling, with a core electron taken out of one atom in a supercell of 40 atoms, and the valence electrons relaxed (ΔSCF). Our own script subtracts the reference crystal's result", "program": "VASP 6.6.1, with our DFT code and pydefect 0.10.1 for a charged supercell's images", "known_error": "In our tests on 16 lines of oxides with a gap, 11 shifts were 0.4 to 1.5 eV above the measured ones, by 1.1 on average, and the others, which were Ti's and those of the narrow-gap Bi₂O₂Se, were up to 0.8 below them."}, "notes": ["The hole leaves the supercell charged. The screening part includes a correction of +0.11 eV for its periodic images, with the electrons' permittivity of 20.1 that our DFT code gives in r²SCAN.", "Counted from the valence band's top, as the known error's measurements of such crystals are too, a shift tells as much of that top as of the atom's charge. Counted from the Fermi level, as most spectra are, the line would lie higher by up to that top's real distance from the conduction band. The top is r²SCAN's, whose error differs between kinds of state, so a small shift between two crystals with unlike tops may be the functional's.", "A positive shift is a higher binding energy than the reference's. The initial-state part is from the level's depth in the ground state, and the screening part is positive where the hole is screened less well than in the reference. Satellites, vibrations and surfaces are left out.", "The level's depth is from the crystal's own cell, and the screening part from two runs of the supercell with the same settings, with the hole and without. There the hole's atom is a species of its own, and the others may have softer PAW files.", "The reference was calculated at its measured structure.", "The remaining notes are on the crystal's structure and ground state.", "With spin–orbit coupling a gap in r²SCAN is usually too narrow, so it needn't be nearer the real one than the gap without."], "caution": "The crystal's structure or ground state is in some doubt; see the notes after the results.", "values": {"binding_energy_from_the_valence_band_top_eV": 530.47, "binding_energy_shift_eV": 0.47, "initial_state_part_eV": -0.41, "screening_part_eV": 0.88, "counted_from": "the valence band's top", "reference_counted_from": "the Fermi level"}, "structure": {"cell": {"a": 4.817}, "sites": [["Ca", "3c", 0, 0.5, 0.5], ["Sn", "1a", 0, 0, 0], ["O", "1b", 0.5, 0.5, 0.5]], "relaxed_in": "r²SCAN", "starting_structure": "a measured one from the Crystallography Open Database"}, "ground_state": {"method": "r²SCAN", "program": "our DFT code", "energy_above_hull_meV_per_atom": 0, "magnetic_order": "none"}, "notes_on_the_results": {"notes": ["The remaining notes are on the crystal's structure and ground state.", "In r²SCAN, a gap as narrow as this crystal's is often half the real one, or less."]}, "run_times": {"this_property": ["Our DFT code, r²SCAN DFPT permittivity and Born charges with their ground state (5 atoms, 250 k-points, 4,394-point k-mesh for the density and further k-points of its own for the field's response): 62 s on 4 vCPUs (AMD EPYC).", "pydefect, image-charge correction: 2 s on 4 vCPUs (AMD EPYC).", "Its runs, timed or not, include those on its reference."]}}